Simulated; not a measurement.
{"formula": "C4H2ClN3O2", "space_group": "Pna2_1", "property": "orbital make-up of the electronic states", "method": {"name": "r²SCAN+rVV10, with Löwdin's projections of the states", "program": "our DFT code", "known_error": "In our tests on 61 crystals, our DFT code and VASP agreed within 0.05 eV on a centre and 1 point on a share nine times in ten, but another choice of orbitals often changes a share by 10 to 60% of itself, and typically moves a centre by 0.1 eV, or by 0.3 for an early metal's d and 0.7 for a metal's p."}, "notes": ["Our DFT code projects the states on free atoms' orbitals, made orthogonal by Löwdin's method, and our own script averages over energy, so counts and shares are approximate.", "A shell's centre is the mean energy of the middle 80% of its filled states, over all its element's atoms, and its marks are the means around their 10% and 90% points. Its count includes its share of the bonds, so a formally empty shell has one too.", "Energies are from the valence-band top, and states are counted down to −12 eV. A shell may have gaps between its marks, so its centre is a mean and needn't be a level. Weight in a distant band can pull a mark far out, and the centre too.", "The shares of the highest filled and the lowest empty state are means over any states that are degenerate with them. Those within 0.3 eV can differ, since a flatter band nearby can outweigh that state.", "The rest of the states lies in shells that aren't named, such as most elements' outer s, or in no orbital, as between the atoms.", "The remaining notes are on the crystal's structure and ground state.", "In a crystal of molecules, the gap in r²SCAN+rVV10 was typically 35 to 45% narrower than by G₀W₀ in our tests."], "caution": "Some of these results are doubtful; see the notes after them.", "structure": {"cell": {"a": 7.798, "b": 13.115, "c": 5.459}, "sites": [["C", "4a", 0.0694, 0.1331, 0], ["C", "4a", 0.0839, 0.8262, 0.1653], ["C", "4a", 0.1964, 0.9331, 0.4815], ["C", "4a", 0.2173, 0.884, 0.2584], ["H", "4a", 0.0959, 0.7854, -0.0065], ["H", "4a", 0.2025, 0.4794, 0.0597], ["O", "4a", 0.0001, 0.4297, 0.7354], ["O", "4a", 0.1159, 0.3575, 0.4181], ["N", "4a", 0.0498, 0.9244, 0.605], ["N", "4a", 0.0623, 0.1827, 0.7884], ["N", "4a", 0.1217, 0.3913, 0.6276], ["Cl", "4a", 0.2412, 0.6453, 0.6604]], "relaxed_in": "r²SCAN+rVV10", "starting_structure": "a measured one from the Crystallography Open Database"}, "values": {"filled_shells": {"C 2p": {"electrons_per_atom": 2.4, "centre_eV": -5.3, "lower_mark_eV": -9.9, "upper_mark_eV": -1.2}, "H 1s": {"electrons_per_atom": 0.7, "centre_eV": -5.91, "lower_mark_eV": -10.5, "upper_mark_eV": -2.9}, "O 2p": {"electrons_per_atom": 4.3, "centre_eV": -2.99, "lower_mark_eV": -7.8, "upper_mark_eV": -0.8}, "N 2p": {"electrons_per_atom": 3.0, "centre_eV": -4.22, "lower_mark_eV": -8.9, "upper_mark_eV": -0.2}, "Cl 3p": {"electrons_per_atom": 5.0, "centre_eV": -2.41, "lower_mark_eV": -6.0, "upper_mark_eV": -0.8}}, "shares_within_0.3_eV_of_the_valence_band_top_percent": {"N 2p": 64, "C 2p": 12, "O 2p": 6, "Cl 3p": 4, "H 1s": 4, "the rest": 11}, "shares_within_0.3_eV_of_the_conduction_band_bottom_percent": {"O 2p": 40, "C 2p": 30, "N 2p": 25, "Cl 3p": 3, "the rest": 2}, "shares_of_the_highest_filled_state_percent": {"N 2p": 62, "C 2p": 14, "Cl 3p": 5, "O 2p": 5, "H 1s": 3, "the rest": 11}, "shares_of_the_lowest_empty_state_percent": {"O 2p": 39, "C 2p": 32, "N 2p": 25, "Cl 3p": 2, "the rest": 3}}, "ground_state": {"method": "r²SCAN+rVV10", "program": "our DFT code", "energy_above_hull_meV_per_atom": 512, "magnetic_order": "none"}, "notes_on_the_results": {"notes": ["What a shell has below the lowest energy that is counted, as in the 2s bands of N, O and F, is left out, so its count can be short. That limit may run through a band here, so the marks and centres of H 1s may depend on it.", "The remaining notes are on the crystal's structure and ground state.", "Its volume ends 8% smaller than in the measured structure from which it began. The calculation leaves out thermal and zero-point expansion."]}, "run_times": {"this_property": ["Our DFT code, r²SCAN+rVV10 single point with density of states (48 atoms, 60 k-points, 350-point k-mesh for the density of states): 3.0 min on 16 vCPUs (Intel Xeon)."]}}